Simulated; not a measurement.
{"title": "Co-reactant's ligand exchange, on α-cristobalite SiO₂(101) with 4.9 single silanols per nm²: first HfCl₄ binds at O–H and loses Cl as HCl; then H₂O replaces the grafted group's Cl with OH, releasing HCl; and in this step H₂O replaces the grafted group's Cl with OH, releasing HCl", "sort": "co-reactant's ligand exchange", "process": "Steps of this sort occur in a co-reactant's half-cycle of atomic layer deposition. These molecules and this surface are one of many combinations that were calculated for comparison, and need not be a working process.", "equation": "O–HfCl₂(OH)* + H₂O → O–HfCl(OH)₂* + HCl", "notation": "A star marks what is bound to the surface. The atoms before a grafted atom count the surface's hydrogens that its ligands have taken, and it may be bonded to more.", "surface": "α-cristobalite SiO₂(101) with 4.9 single silanols per nm², carrying the product of O–H* + HfCl₄ → O–HfCl₃* + HCl, and then of O–HfCl₃* + H₂O → O–HfCl₂(OH)* + HCl. Its Hf atom is bonded to one O and one OH of the face's own", "molecules": ["HfCl₄, hafnium tetrachloride", "H₂O, water", "HCl, hydrogen chloride"], "series": [{"series": "on α-cristobalite SiO₂(101) with 4.9 single silanols per nm²: first MCl₄ binds at O–H and loses Cl as HCl; then H₂O replaces the grafted group's Cl with OH, releasing HCl; and in this step H₂O replaces the grafted group's Cl with OH, releasing HCl", "what_changes": "the central atom M", "here": "Hf"}, {"series": "on α-cristobalite SiO₂(101) with 4.9 single silanols per nm²: first HfL₄ binds at O–H and loses L as HL; then H₂O replaces the grafted group's L with OH, releasing HL; and in this step H₂O replaces the grafted group's L with OH, releasing HL", "what_changes": "the ligand L", "here": "Cl"}, {"series": "on α-cristobalite SiO₂(101) with 4.9 single silanols per nm²: H₂O replaces one Cl of grafted HfCl₄ after another", "what_changes": "the number of ligands already replaced", "here": 1}], "method": {"slab": "The slab was cut from the bulk crystal, with two sheets of tetrahedra. Its lowest layers are held at the bulk's places, and their cut bonds are capped with H. Its top was annealed with the learned potential PET-MAD-S 1.6, and r²SCAN+rVV10 then chose among several forms. The cell has r²SCAN+rVV10's own lattice constants. For this record DFT relaxed all but the 40 held atoms of the slab's 116 (HfSi₃₂H₁₆O₆₅Cl₂), in a periodic cell of 12.86 by 12.86 Å at 99° (1.63 nm²) that is 25 Å high.", "dft": "Plane-wave PAW DFT in our DFT code, with a cutoff of 540 eV (around which the plane waves fade out), the Γ point alone, Gaussian smearing of 0.01 eV and a dipole correction. Each gas is one molecule in a box, at the same cutoff. Structures were converged on r²SCAN+rVV10's own forces, to 0.03 eV/Å unless a doubt says otherwise, by our optimiser, in which a learned potential only chooses the next point. Each energy is then a single point with a search for lower electronic states, magnetic ones included. The values in HSE06-D3(BJ), rev-vdW-DF2, RPBE and ωB97M-V are such single points on r²SCAN+rVV10's structures, and not those methods' own minima or saddles. RPBE has no dispersion term, so can put a state that dispersion binds, as it does a large adsorbed molecule, far too high.", "search": "Paths were searched with the potential PET-MAD (PET-MAD-S 1.6, learned from r²SCAN without spin), with D3(BJ) added. From 5 choices of reacting atoms it relaxed 221 poses with the bonds half made, tried to climb from 33 of them to saddles, and drove the bonds from 20 other starts, and found 32 paths, repeats included. The choices were of these sorts: at the grafted Hf, with the molecule's hydrogen going straight to the Cl; at the grafted Hf, with the molecule's proton passed on by an OH bonded to one Si; at the grafted Hf, with the molecule's proton passed on by an OH bonded to one Hf and one Si. A second learned potential made 170 further searches for saddles and relaxed 200 poses of the adsorbed gas. The path that is given began as the second potential's proposal. 9 of the lowest paths were then tried in DFT. The record gives one that runs downhill from the gas if there is one, and otherwise the lowest, preferring those without side reactions. Each saddle has a negative curvature in DFT, and was followed down on both sides. A lower path, or another reaction altogether, may exist. Any barrier between the gas and the path's start wasn't searched for in DFT. For the adsorbed gas, DFT also began from a like step's form, with this step's elements put in and relaxed on a learned potential.", "zero_point_terms": "They are harmonic, from the vibrations of 11 atoms at and around the reacting bonds, with all the others held. Each is for r²SCAN+rVV10's own states, and needn't suit a method whose value is between others.", "warnings": "The optimiser's points go through the program's interface for dynamics, which can warn of a trajectory's energy whenever the search jumps to an unrelated structure. A real change of electronic state at a given structure shows against its single point, and is then listed as a doubt."}, "known_errors": ["This sort of step missed our check against measurements. Against 4 measured apparent activation energies, of silanes with silica's OH and of water with Al–CH₃, with zero-point terms added, r²SCAN+rVV10 was off by 0.27 eV on average (31% of their mean size), and too low in 2. On the same structures the error was 0.26 eV (30%) in HSE06-D3(BJ), 0.28 eV (33%) in rev-vdW-DF2, 0.48 eV (56%) in RPBE. Of 5 differences over 0.3 eV between those cases, r²SCAN+rVV10 had the right sign in 3, and was off by 0.45 eV (55%) on average. One reference was measured in supercritical CO₂, and one is our slope through two measured rates. No barrier of a metal precursor, or on a nitride, was checked. As a rough test of energies, one molecule's ligand exchanges in r²SCAN+rVV10 released this share of a whole cycle's measured heat, which includes the film's condensation: 72% for Al₂O₃.", "In 97 random steps of this kind, searched with one potential, a second search with twice the tries found a path more than 0.1 eV lower, or one with no barrier, in 16, where barriers averaged 0.9 eV. Three slower ones hadn't ended, and neither search can find a mechanism that wasn't among its routes.", "On our structures, mostly of non-metals, VASP's single points repeated 133 of r²SCAN+rVV10's barriers to 0.008 eV on average (1% of their mean size), and 159 reaction energies to 0.012 eV (1%). A finer k-mesh moved such values by under 0.01 eV on average (under 1%), and by 0.17 eV at most.", "Energies are electronic ones, extrapolated to no smearing, with no zero-point, thermal or entropy terms and no spin–orbit coupling. They hold for this slab and coverage, and the slab's size wasn't varied for this case."], "doubts": ["Some of these results are doubtful; see the notes after them."], "reacting_bonds": {"site_and_mechanism": "at the grafted Hf, with the molecule's hydrogen going straight to the Cl", "bonds_to_form": ["H118–Cl113", "Hf111–O117"], "bonds_to_break": ["O117–H118"], "bonds_free_to_break_or_stay": ["Hf111–Cl113"]}, "outcome": "One saddle was found on the path. The path's largest rise is from the adsorbed complex to the products apart.", "values": [{"quantity": "barrier", "definition": "The energy of the saddle less that of the adsorbed complex. The path itself starts 0.53 eV above the latter, and no barrier between those two was calculated.", "eV": {"r²SCAN+rVV10": 1.22, "HSE06-D3(BJ)": 1.24, "rev-vdW-DF2": 1.15, "RPBE": 1.06, "ωB97M-V": 1.32}, "agreement": "The slab's 4 methods with dispersion span 0.17 eV, or 14% of r²SCAN+rVV10's value.", "zero_point_term_to_add_eV": {"r²SCAN+rVV10": -0.16}}, {"quantity": "saddle's energy from the gas", "definition": "The energy of the saddle less that of the reactants apart. It's negative where the saddle lies below the gas's level.", "eV": {"r²SCAN+rVV10": 0.07, "HSE06-D3(BJ)": 0.2, "rev-vdW-DF2": 0.11, "RPBE": 0.47, "ωB97M-V": 0.19}, "agreement": "The slab's 4 methods with dispersion agree on the sign, and span 0.13 eV. RPBE, without dispersion, has the same sign as r²SCAN+rVV10.", "zero_point_term_to_add_eV": {"r²SCAN+rVV10": -0.07}}, {"quantity": "reverse barrier", "definition": "The energy of the saddle less that of the path's end.", "eV": {"r²SCAN+rVV10": 0.12, "HSE06-D3(BJ)": 0.18, "rev-vdW-DF2": 0.17, "RPBE": 0.31, "ωB97M-V": 0.16}, "agreement": "The slab's 4 methods with dispersion span 0.06 eV, or 50% of r²SCAN+rVV10's value.", "zero_point_term_to_add_eV": {"r²SCAN+rVV10": -0.04}}, {"quantity": "largest rise", "definition": "Each method's own largest rise from one state to a later one, between the reactants and the products, among the states that it calculated. In r²SCAN+rVV10 it's from the adsorbed complex to the products apart.", "eV": {"r²SCAN+rVV10": 1.46, "HSE06-D3(BJ)": 1.4, "rev-vdW-DF2": 1.3, "RPBE": 1.06, "ωB97M-V": 1.42}, "agreement": "The slab's 4 methods with dispersion span 0.16 eV, or 11% of r²SCAN+rVV10's value.", "zero_point_term_to_add_eV": {"r²SCAN+rVV10": -0.19}}, {"quantity": "adsorption energy", "definition": "The energy of the adsorbed complex less that of the reactants apart. It's negative where the gas binds, before it reacts. Only places near the reacting sites were searched.", "eV": {"r²SCAN+rVV10": -1.15, "HSE06-D3(BJ)": -1.04, "rev-vdW-DF2": -1.03, "RPBE": -0.59, "ωB97M-V": -1.13}, "agreement": "The slab's 4 methods with dispersion agree on the sign, and span 0.12 eV, or 10% of r²SCAN+rVV10's value. RPBE, without dispersion, has the same sign as r²SCAN+rVV10.", "zero_point_term_to_add_eV": {"r²SCAN+rVV10": 0.1}}, {"quantity": "reaction energy", "definition": "The energy of the products apart less that of the reactants apart. It's negative where the step releases energy. The surface after was relaxed from this path's end, and may not be in its lowest form.", "eV": {"r²SCAN+rVV10": 0.31, "HSE06-D3(BJ)": 0.36, "rev-vdW-DF2": 0.27, "RPBE": 0.3, "ωB97M-V": 0.29}, "agreement": "The slab's 4 methods with dispersion agree on the sign, and span 0.09 eV, or 29% of r²SCAN+rVV10's value. RPBE, without dispersion, has the same sign as r²SCAN+rVV10.", "zero_point_term_to_add_eV": {"r²SCAN+rVV10": -0.09}}, {"quantity": "reaction energy before anything leaves", "definition": "The energy of the path's end less that of the reactants apart.", "eV": {"r²SCAN+rVV10": -0.05, "HSE06-D3(BJ)": 0.02, "rev-vdW-DF2": -0.05, "RPBE": 0.17, "ωB97M-V": 0.03}, "agreement": "The slab's 4 methods with dispersion lie on both sides of zero, and span 0.08 eV. RPBE, without dispersion, has the opposite sign to r²SCAN+rVV10.", "zero_point_term_to_add_eV": {"r²SCAN+rVV10": -0.02}}, {"quantity": "desorption energy of what leaves", "definition": "The energy of the products apart less that of the path's end. It includes the surface's relaxation afterwards, and no barrier to it was searched for.", "eV": {"r²SCAN+rVV10": 0.36, "HSE06-D3(BJ)": 0.34, "rev-vdW-DF2": 0.32, "RPBE": 0.13, "ωB97M-V": 0.26}, "agreement": "The slab's 4 methods with dispersion agree on the sign, and span 0.10 eV, or 28% of r²SCAN+rVV10's value. RPBE, without dispersion, has the same sign as r²SCAN+rVV10.", "zero_point_term_to_add_eV": {"r²SCAN+rVV10": -0.07}}], "rate_constants": {"about": "log₁₀ of rates in s⁻¹ over one saddle at one site, by harmonic transition-state theory. Each takes its method's energies, and r²SCAN+rVV10's quantum vibrations of the atoms that the zero-point terms cover, with those under 50 cm⁻¹ raised to that. The spread is that of the methods with dispersion. It isn't the whole error, since tunnelling, other paths, anharmonic motion and the other atoms' entropy are left out. None is given where a barrier is too low for the theory, or from a molecule that the method binds by under 3kT. They haven't been checked against measurements, and aren't rates of growth or etching.", "tables": [{"of": "From the gas over the saddle. It's for a free site and an ideal gas at 1 Torr, and holds while adsorbed molecules mostly desorb again. None is given where they would mostly fill the site. The products lie above this saddle, so the whole step can be far slower.", "rates": [{"celsius": 200, "log10_per_second": {"r²SCAN+rVV10": null, "HSE06-D3(BJ)": 1.3, "rev-vdW-DF2": 2.2, "RPBE": -1.6, "ωB97M-V": null}}, {"celsius": 300, "log10_per_second": {"r²SCAN+rVV10": 2.7, "HSE06-D3(BJ)": 1.5, "rev-vdW-DF2": 2.3, "RPBE": -0.9, "ωB97M-V": 1.6}, "spread_in_decades": 1.2}, {"celsius": 400, "log10_per_second": {"r²SCAN+rVV10": 2.8, "HSE06-D3(BJ)": 1.8, "rev-vdW-DF2": 2.4, "RPBE": -0.3, "ωB97M-V": 1.8}, "spread_in_decades": 1.0}]}, {"of": "From the adsorbed complex over the saddle. The molecule can desorb instead, so this doesn't rank gases by how readily they react. The products lie above this saddle, so the whole step can be far slower.", "rates": [{"celsius": 100, "log10_per_second": {"r²SCAN+rVV10": -1.3, "HSE06-D3(BJ)": -1.6, "rev-vdW-DF2": -0.3, "RPBE": 0.8, "ωB97M-V": -2.7}, "spread_in_decades": 2.4}, {"celsius": 200, "log10_per_second": {"r²SCAN+rVV10": 1.8, "HSE06-D3(BJ)": 1.5, "rev-vdW-DF2": 2.5, "RPBE": 3.4, "ωB97M-V": 0.7}, "spread_in_decades": 1.8}, {"celsius": 300, "log10_per_second": {"r²SCAN+rVV10": 3.8, "HSE06-D3(BJ)": 3.6, "rev-vdW-DF2": 4.4, "RPBE": 5.2, "ωB97M-V": 2.9}, "spread_in_decades": 1.5}, {"celsius": 400, "log10_per_second": {"r²SCAN+rVV10": 5.2, "HSE06-D3(BJ)": 5.1, "rev-vdW-DF2": 5.8, "RPBE": 6.4, "ωB97M-V": 4.4}, "spread_in_decades": 1.4}]}, {"of": "Backwards from the path's end over the saddle. The molecule can desorb instead, so this doesn't rank gases by how readily they react.", "rates": [{"celsius": 100, "log10_per_second": {"r²SCAN+rVV10": 11.3, "HSE06-D3(BJ)": 10.5, "rev-vdW-DF2": 10.7, "RPBE": null, "ωB97M-V": 10.8}, "spread_in_decades": 0.8}, {"celsius": 200, "log10_per_second": {"r²SCAN+rVV10": 11.6, "HSE06-D3(BJ)": 10.9, "rev-vdW-DF2": 11.1, "RPBE": null, "ωB97M-V": 11.1}, "spread_in_decades": 0.7}, {"celsius": 300, "log10_per_second": {"r²SCAN+rVV10": 11.8, "HSE06-D3(BJ)": 11.2, "rev-vdW-DF2": 11.4, "RPBE": null, "ωB97M-V": 11.4}, "spread_in_decades": 0.6}, {"celsius": 400, "log10_per_second": {"r²SCAN+rVV10": 11.9, "HSE06-D3(BJ)": 11.4, "rev-vdW-DF2": 11.5, "RPBE": null, "ωB97M-V": 11.6}, "spread_in_decades": 0.5}]}]}, "notes": ["A separate search over sites and conformers found no product of this equation alone that lies more than 0.05 eV below this path's."], "states": {"about": "All of these are r²SCAN+rVV10's, unless a key names another method. An atom's number is its place in the cell, and a bonded neighbour is any atom within about 1.3 times the sum of the covalent radii, which at a saddle can be a mere contact. Energies count from the surface before the step, with any arriving gas far away. An imaginary wavenumber is from DFT's curvature along a direction that the optimiser's model gave, so its size is a lower limit. Stiff vibrations are the harmonic ones above 1300 cm⁻¹, of the atoms around the reacting bonds alone. A slab's gap and edges are those of the whole thin slab at its k-points, surface states and underside included, so they aren't the material's own. Where a molecule has no bound empty level, its LUMO is a state of its box. The dipole is the whole cell's, and is positive where its positive end is on top.", "in_order": [{"state": "the surface before the step", "is": "a minimum", "lengths_Å": {"Hf111–Cl113": 2.34}, "stiff_vibrations_per_cm": [3735, 3836], "bonded_neighbours_Å": {"Hf111": "O98 1.92, O114 1.99, O104 2.33, Cl113 2.34, Cl112 2.39", "Cl113": "Hf111 2.34"}, "bader_charges_e": {"Hf111": 2.6, "Cl113": -0.64}, "gap_eV": {"r²SCAN+rVV10": 5.7, "HSE06-D3(BJ)": 6.7}, "band_edges_from_the_vacuum_eV": {"r²SCAN+rVV10": {"highest_filled": -8.16, "lowest_empty": -2.46}, "HSE06-D3(BJ)": {"highest_filled": -8.8, "lowest_empty": -2.1}}, "dipole_e_Å": -0.21}, {"state": "the arriving gas", "is": "a molecule of H₂O", "lengths_Å": {"O117–H118": 0.96}, "stiff_vibrations_per_cm": [1642, 3811, 3913], "bonded_neighbours_Å": {"O117": "H118 0.96, H119 0.96", "H118": "O117 0.96"}, "bader_charges_e": {"O117": -1.13, "H118": 0.57}, "homo_lumo_gap_eV": {"r²SCAN+rVV10": 7.22, "HSE06-D3(BJ)": 7.97}}, {"state": "the adsorbed complex", "is": "a minimum off the path, the lowest that was found with the gas whole, which may lie at another site", "energy_eV": -1.15, "lengths_Å": {"O117–H118": 0.96, "O117–Hf111": 2.26, "H119–O97": 1.66}, "stiff_vibrations_per_cm": [1643, 3253, 3568, 3825, 3856], "bonded_neighbours_Å": {"O97": "H101 0.97, Si73 1.65", "Hf111": "O98 1.97, O114 1.98, O117 2.26, O104 2.36, Cl113 2.35, Cl112 2.48", "O117": "H118 0.96, H119 0.99, Hf111 2.26", "H118": "O117 0.96", "H119": "O117 0.99"}, "bader_charges_e": {"O97": -1.46, "Hf111": 2.67, "O117": -1.26, "H118": 0.62, "H119": 0.66, "sum over the atoms from the gas": 0.03}, "gap_eV": {"r²SCAN+rVV10": 5.77, "HSE06-D3(BJ)": 6.62}, "dipole_e_Å": -0.41}, {"state": "the path's start", "is": "a minimum", "energy_eV": -0.62, "lengths_Å": {"H118–Cl113": 2.61, "Hf111–O117": 2.22, "O117–H118": 0.96, "Hf111–Cl113": 2.45}, "stiff_vibrations_per_cm": [1559, 3572, 3743, 3815, 3862], "bonded_neighbours_Å": {"Hf111": "O98 1.97, O114 2.01, O117 2.22, O104 2.27, Cl112 2.43, Cl113 2.45", "Cl113": "Hf111 2.45", "O117": "H119 0.96, H118 0.96, Hf111 2.22", "H118": "O117 0.96"}, "bader_charges_e": {"Hf111": 2.67, "Cl113": -0.7, "O117": -1.22, "H118": 0.64, "sum over the atoms from the gas": 0.06}, "gap_eV": {"r²SCAN+rVV10": 5.34, "HSE06-D3(BJ)": 6.37}, "dipole_e_Å": -0.06}, {"state": "the saddle", "is": "a saddle", "energy_eV": 0.07, "lengths_Å": {"H118–Cl113": 1.41, "Hf111–O117": 2.0, "O117–H118": 1.41, "Hf111–Cl113": 3.01}, "angles_deg": {"O117–H118–Cl113": 148, "Hf111–Cl113–H118": 56, "H118–O117–Hf111": 93, "Cl113–Hf111–O117": 62}, "imaginary_wavenumber_per_cm": 222, "stiff_vibrations_per_cm": [1527, 3708, 3816, 3878], "bonded_neighbours_Å": {"Hf111": "O98 1.92, O114 1.99, O117 2.00, O104 2.34, Cl112 2.41, Cl113 3.01", "Cl113": "H118 1.41, Hf111 3.01", "O117": "H119 0.96, Hf111 2.00", "H118": "Cl113 1.41"}, "bader_charges_e": {"Hf111": 2.68, "Cl113": -0.55, "O117": -1.25, "H118": 0.48}, "gap_eV": {"r²SCAN+rVV10": 6.01, "HSE06-D3(BJ)": 7.1}, "dipole_e_Å": -0.12}, {"state": "the path's end", "is": "a minimum", "energy_eV": -0.05, "lengths_Å": {"H118–Cl113": 1.33, "Hf111–O117": 1.96, "O117–H118": 1.65, "Hf111–Cl113": 4.1}, "stiff_vibrations_per_cm": [2243, 3596, 3728, 3874], "bonded_neighbours_Å": {"Hf111": "O98 1.93, O117 1.96, O114 1.97, O104 2.33, Cl112 2.40", "Cl113": "H118 1.33", "O117": "H119 0.96, Hf111 1.96", "H118": "Cl113 1.33"}, "bader_charges_e": {"Hf111": 2.67, "Cl113": -0.45, "O117": -1.24, "H118": 0.41}, "gap_eV": {"r²SCAN+rVV10": 5.97, "HSE06-D3(BJ)": 7.09}, "dipole_e_Å": -0.19}, {"state": "the surface after the step", "is": "a minimum", "lengths_Å": {"Hf111–O117": 1.89}, "stiff_vibrations_per_cm": [3742, 3841, 3963], "bonded_neighbours_Å": {"Hf111": "O117 1.89, O98 1.93, O114 2.00, O104 2.36, Cl112 2.41", "O117": "H119 0.95, Hf111 1.89"}, "bader_charges_e": {"Hf111": 2.67, "O117": -1.26}, "gap_eV": {"r²SCAN+rVV10": 6.43, "HSE06-D3(BJ)": 7.27}, "band_edges_from_the_vacuum_eV": {"r²SCAN+rVV10": {"highest_filled": -7.78, "lowest_empty": -1.35}, "HSE06-D3(BJ)": {"highest_filled": -8.49, "lowest_empty": -1.22}}, "dipole_e_Å": 0.2}, {"state": "the leaving gas", "is": "a molecule of HCl", "lengths_Å": {"H118–Cl113": 1.28}, "stiff_vibrations_per_cm": [2969], "bonded_neighbours_Å": {"Cl113": "H118 1.28", "H118": "Cl113 1.28"}, "bader_charges_e": {"Cl113": -0.29, "H118": 0.29}, "homo_lumo_gap_eV": {"r²SCAN+rVV10": 7.77, "HSE06-D3(BJ)": 8.29}}]}, "structures": {"about": "Positions in Å of the reacting groups and the atoms that hold them, with the vacuum along +z. The slab is periodic in its plane, so two bonded atoms may be printed a cell apart. The minima and saddles are r²SCAN+rVV10's.", "the path's start": "O98 1.63 11.20 13.85; O104 4.72 11.37 14.12; Hf111 2.85 11.28 15.40; Cl112 3.35 13.65 15.59; Cl113 3.21 11.02 17.81; O114 3.39 9.35 15.33; O117 0.81 11.34 16.27; H118 0.67 11.15 17.21; H119 0.03 11.14 15.75", "the saddle": "O98 1.63 11.20 13.84; O104 4.72 11.50 14.14; Hf111 2.76 11.26 15.39; Cl112 3.21 13.58 15.86; Cl113 3.50 10.92 18.29; O114 3.64 9.48 15.48; O117 1.29 10.97 16.71; H118 2.17 10.89 17.81; H119 0.34 10.80 16.70", "the path's end": "O98 1.58 11.20 13.82; O104 4.74 11.54 14.14; Hf111 2.76 11.22 15.35; Cl112 3.17 13.47 16.07; Cl113 2.43 8.20 18.10; O114 3.81 9.56 15.57; O117 1.55 10.72 16.81; H118 1.91 9.33 17.62; H119 0.75 11.11 17.16"}, "notes_on_the_results": {"doubts": ["The path's start lies 0.53 eV above the adsorbed complex. No path up to it was converged, so a higher saddle may lie there. Or a much easier way may start from that complex."]}, "run_times": ["search for the lowest product with the learned potential PET-MAD and D3(BJ), 3 runs (117 to 119 atoms): 284 to 749 s each on 16 vCPUs (AMD EPYC, Intel Xeon).", "first guesses at the step's saddles with the learned potential PET-MAD and D3(BJ), 3 runs (117 to 119 atoms): 249 to 359 s each on 16 vCPUs (AMD EPYC, Intel Xeon).", "relaxations with a learned potential, and not DFT, 4 runs (115 to 119 atoms): 26 to 51 s each on one shared H100.", "checks of the proposed structures with the learned potential PET-MAD and D3(BJ), 4 runs (117 to 119 atoms): 30 to 528 s each on 8 vCPUs (AMD EPYC, Intel Xeon).", "r²SCAN+rVV10 relaxation in our DFT code, with the learned potential PET-MAD choosing the steps, 22 runs (112 to 119 atoms): 25 to 96 s each on 16 vCPUs (AMD EPYC, AMD EPYC 9755, Intel Xeon).", "r²SCAN+rVV10 single point in our DFT code, with a search for lower electronic states, 25 runs (112 to 119 atoms): 40 to 201 s each on 16 vCPUs (AMD EPYC, AMD EPYC 9755, Intel Xeon).", "r²SCAN+rVV10 relaxation of a molecule in our DFT code, with the learned potential PET-MAD choosing the steps, 3 runs (2 to 5 atoms): 12 to 22 s each on 8 vCPUs (AMD EPYC).", "r²SCAN+rVV10 single point of a molecule in our DFT code, with a search for lower electronic states, 3 runs (2 to 5 atoms): 15 to 31 s each on 8 vCPUs (AMD EPYC, Intel Xeon).", "search for the step's paths with the learned potential PET-MAD and D3(BJ) (119 atoms): 7,658 s on 16 vCPUs (AMD EPYC).", "searches for saddles and their ends with a learned potential, and not DFT, 3 runs (119 atoms): 28 to 223 s each on one shared H100.", "turning groups about their bonds, with no energies: 3 s on 4 vCPUs (AMD EPYC).", "r²SCAN+rVV10 search for saddles and their ends in our DFT code, with the learned potential PET-MAD choosing the steps (119 atoms): 2,956 s on 16 vCPUs (AMD EPYC).", "rev-vdW-DF2 single point of a molecule in our DFT code, with a search for lower electronic states, 2 runs (2 to 3 atoms): 11 to 17 s each on 8 vCPUs (AMD EPYC).", "RPBE single point of a molecule in our DFT code, with a search for lower electronic states, 2 runs (2 to 3 atoms): 6 to 11 s each on 8 vCPUs (AMD EPYC).", "HSE06-D3(BJ) single point of a molecule in our DFT code, with a search for lower electronic states, 2 runs (2 to 3 atoms): 12 to 17 s each on 8 vCPUs (AMD EPYC).", "ωB97M-V single point of a molecule in our DFT code, with a search for lower electronic states, 2 runs (2 to 3 atoms): 34 to 44 s each on 8 vCPUs (AMD EPYC).", "rev-vdW-DF2 single point in our DFT code, with a search for lower electronic states (116 atoms): 46 s on 16 vCPUs (AMD EPYC).", "RPBE single point in our DFT code, with a search for lower electronic states (116 atoms): 24 s on 16 vCPUs (AMD EPYC).", "HSE06-D3(BJ) single point in our DFT code, with a search for lower electronic states (116 atoms): 14 s on one H200.", "ωB97M-V single point in our DFT code, with a search for lower electronic states (116 atoms): 29 s on one H200.", "rev-vdW-DF2 single points on 5 structures in our DFT code, with a search for lower electronic states (119 atoms): 374 s on 16 vCPUs (AMD EPYC 9755).", "RPBE single points on 5 structures in our DFT code, with a search for lower electronic states (119 atoms): 249 s on 16 vCPUs (AMD EPYC 9755).", "HSE06-D3(BJ) single points on 5 structures in our DFT code, with a search for lower electronic states (119 atoms): 68 s on one H100.", "ωB97M-V single points on 5 structures in our DFT code, with a search for lower electronic states (119 atoms): 140 s on one H100.", "r²SCAN+rVV10 force constants by finite differences in our DFT code, 6 runs (116 to 119 atoms): 411 to 1,111 s each on 16 vCPUs (AMD EPYC, AMD EPYC 9755, Intel Xeon).", "r²SCAN+rVV10 force constants by finite differences in our DFT code, 2 runs (2 to 3 atoms): 35 to 38 s each on 8 vCPUs (AMD EPYC).", "search for paths from the adsorbed complex with the learned potential PET-MAD and D3(BJ) (119 atoms): 1,732 s on 8 vCPUs (AMD EPYC 9755).", "r²SCAN+rVV10 search for a saddle in our DFT code, with the learned potential PET-MAD choosing the steps (119 atoms): 155 s on 16 vCPUs (AMD EPYC 9755)."]}